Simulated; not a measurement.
{"material": "amorphous Ta₀.₆Ge₀.₄O₂.₃ on Ge₇Sn", "family": "amorphous insulators on silicon, germanium and other cubic channels", "design": {"channel": "Ge7Sn", "host": "Ta", "guest": "Ge", "share": 0.4, "nitrogen": 0}, "what": "one periodic stack of amorphous Ta₀.₆Ge₀.₄O₂.₃ and Ge₇Sn(001), with two interfaces", "formula": "Sn12Ta24Ge92O108", "method": "A stack is periodic, with two abrupt interfaces on Ge₇Sn(001), and has no native oxide, interlayer, hydrogen or fixed charge. The insulator has just enough extra anions to take the electrons of the faces' cut bonds. The channel is an unstrained, ordered cell of eight atoms, and not a random alloy. The insulator was melted and quenched between the faces by the learned potential PET-MAD, with every mass set to 25 u, under restraints that keep the channel whole, its back bonds free of anions, the anions apart and the film unpolarised. Then r²SCAN relaxed it for up to about eight steps at one k-point, with the channel's inner planes held, and lined up the two sides by the potentials at their atoms. The insulator's edges are medians over 6 cells of the glass alone, which PET-MAD quenched and r²SCAN relaxed. They are from PBE0 with 1/ε∞ of exact exchange, in one snapshot of PET-MAD's zero-point and 300 K vibrations. The channel's edges are HSE06's at r²SCAN's lattice, with the valence edge raised as spin–orbit coupling raises r²SCAN's. The code is our DFT code, but for the channel's lattice and spin–orbit shift and the glass's ε∞, which are VASP's.", "check_against_measurements": {"summary": "This method failed its check, against internal photoemission from one group on 12 channels and photoemission from seven groups on silicon. Between channels, a change in the insulator's conduction edge over the channel's valence edge was 0.68 eV off (root mean square), where 0.5 was allowed and predicting no change gives 0.70. A change of insulator was 0.69 eV off for electrons, against 0.64, and 0.87 for holes, against 0.92. Without silica, both were about twice as far off as predicting no change. Against internal photoemission, the conduction edges of insulators other than silica lay 0.5 eV too low on silicon, on average, and 0.5 eV too high on germanium. Barriers for holes were 0.7 eV too high on average, and Al₂O₃'s and HfO₂'s on silicon 0.9 to 2.3 eV too high. Nine of the alloy channels weren't compared, SiGe among them. The channel's gap, which the barrier for electrons subtracts, is unchecked, as are the density, the permittivity and the bonds.", "properties": {}}, "caveats": ["The potential feels no long-range field, and it sets where the ions near the interface end up, and so the interface's dipole. Melting eight pairs again in r²SCAN moved their mean barriers by up to 0.7 eV, and the standard errors leave that out.", "A stack has a gap if r²SCAN gives it over 0.3 eV at its one k-point. The others are averaged in, and the mean is unsound if they are the majority.", "By our own rule, a cell is partly crystallised if its cations' strongest Bragg peak is over half a perfect crystal's. Glassy ones have 0.15 to 0.4 of it, and some lie between.", "The hybrid's gaps of these glasses can miss those of real films by about 2 eV either way. Silica's is 9.9 eV against a measured 8.9 (Afanas'ev and Stesmans, 2000)."], "caution": "Some of these results are doubtful; see the notes after them.", "this_stack": {"electron_barrier_ev": 2.933, "hole_barrier_ev": 3.306, "r2scan_gap_at_one_k_point_ev": 0.263}, "mean_of_all_stacks": {"electron_barrier_ev": 2.188, "hole_barrier_ev": 4.051, "percent_with_a_gap": 90.0}, "partly_crystallised": false, "strongest_bragg_peak_of_the_cations": 0.192, "mean_atom_of_the_channel_faces": {"bonds_to_insulator_anions": 2.125, "bonds_to_insulator_cations": 0.0, "bonds_along_the_face": 0.0, "share_with_under_four_bonds": 0.0}, "largest_force_left_ev_angstrom": 0.065, "quench_ps": 14.1, "structure_from_learned_potential": {"lattice_angstrom": [[11.592, 0.0, 0.0], [0.0, 11.592, 0.0], [0.0, 0.0, 34.504]], "sites_fractional": [["Ge", 0.0011, 0.9867, 0.4172], ["Ge", 0.2646, 0.2944, 0.4233], ["Ge", 0.0475, 0.5428, 0.4273], ["Ge", 0.2426, 0.7641, 0.431], ["Ge", 0.5268, 0.0143, 0.4252], ["Ge", 0.7185, 0.2326, 0.4185], ["Ge", 0.4864, 0.4879, 0.4157], ["Ge", 0.7733, 0.8203, 0.4326], ["Ge", 0.1336, 0.3996, 0.3782], ["Sn", 0.3672, 0.1231, 0.3852], ["Ge", 0.1359, 0.8713, 0.3771], ["Sn", 0.3728, 0.6491, 0.3786], ["Ge", 0.6208, 0.3727, 0.3764], ["Sn", 0.8821, 0.1372, 0.3776], ["Ge", 0.6349, 0.892, 0.3789], ["Sn", 0.8639, 0.6324, 0.3907], ["Ge", 0.0132, 0.2678, 0.3368], ["Ge", 0.2488, 0.9988, 0.3364], ["Ge", 0.9991, 0.749, 0.339], ["Ge", 0.2561, 0.5086, 0.3343], ["Ge", 0.4959, 0.2481, 0.337], ["Ge", 0.7551, 0.005, 0.3344], ["Ge", 0.5143, 0.7643, 0.3368], ["Ge", 0.7501, 0.4987, 0.3388], ["Ge", 0.125, 0.125, 0.2954], ["Ge", 0.375, 0.375, 0.2954], ["Ge", 0.125, 0.625, 0.2954], ["Ge", 0.375, 0.875, 0.2954], ["Ge", 0.625, 0.125, 0.2954], ["Ge", 0.875, 0.375, 0.2954], ["Ge", 0.625, 0.625, 0.2954], ["Ge", 0.875, 0.875, 0.2954], ["Ge", 0.0041, 0.9959, 0.2548], ["Ge", 0.2459, 0.2541, 0.2548], ["Ge", 0.0041, 0.4959, 0.2548], ["Ge", 0.2459, 0.7541, 0.2548], ["Ge", 0.5041, 0.9959, 0.2548], ["Ge", 0.7459, 0.2541, 0.2548], ["Ge", 0.5041, 0.4959, 0.2548], ["Ge", 0.7459, 0.7541, 0.2548], ["Ge", 0.125, 0.375, 0.2114], ["Sn", 0.375, 0.125, 0.2114], ["Ge", 0.125, 0.875, 0.2114], ["Sn", 0.375, 0.625, 0.2114], ["Ge", 0.625, 0.375, 0.2114], ["Sn", 0.875, 0.125, 0.2114], ["Ge", 0.625, 0.875, 0.2114], ["Sn", 0.875, 0.625, 0.2114], ["Ge", 0.0041, 0.2541, 0.168], ["Ge", 0.2459, 0.9959, 0.168], ["Ge", 0.0041, 0.7541, 0.168], ["Ge", 0.2459, 0.4959, 0.168], ["Ge", 0.5041, 0.2541, 0.168], ["Ge", 0.7459, 0.9959, 0.168], ["Ge", 0.5041, 0.7541, 0.168], ["Ge", 0.7459, 0.4959, 0.168], ["Ge", 0.125, 0.125, 0.1274], ["Ge", 0.375, 0.375, 0.1274], ["Ge", 0.125, 0.625, 0.1274], ["Ge", 0.375, 0.875, 0.1274], ["Ge", 0.625, 0.125, 0.1274], ["Ge", 0.875, 0.375, 0.1274], ["Ge", 0.625, 0.625, 0.1274], ["Ge", 0.875, 0.875, 0.1274], ["Ge", 0.9978, 0.0015, 0.0889], ["Ge", 0.254, 0.2539, 0.0845], ["Ge", 0.0048, 0.4938, 0.0863], ["Ge", 0.2556, 0.7468, 0.0862], ["Ge", 0.5048, 0.9976, 0.0842], ["Ge", 0.7436, 0.2581, 0.0867], ["Ge", 0.4958, 0.5043, 0.0834], ["Ge", 0.7486, 0.7489, 0.0879], ["Ge", 0.1307, 0.3821, 0.0426], ["Sn", 0.3812, 0.1283, 0.0372], ["Ge", 0.1244, 0.8753, 0.0523], ["Sn", 0.3534, 0.6136, 0.0321], ["Ge", 0.6234, 0.3754, 0.043], ["Sn", 0.8718, 0.13, 0.044], ["Ge", 0.6284, 0.8663, 0.045], ["Sn", 0.8732, 0.618, 0.0431], ["Ge", 0.0358, 0.2264, 0.0045], ["Ge", 0.2147, 0.0052, 0.0059], ["Ge", 0.9973, 0.7703, 0.0082], ["Ge", 0.1922, 0.4881, 0.9783], ["Ge", 0.5173, 0.262, 0.9936], ["Ge", 0.78, 0.9623, 0.0057], ["Ge", 0.5189, 0.7453, 0.9964], ["Ge", 0.7239, 0.511, 0.9981], ["O", 0.9606, 0.784, 0.822], ["O", 0.7899, 0.63, 0.6389], ["Ta", 0.885, 0.2224, 0.8404], ["O", 0.9719, 0.6301, 0.8878], ["Ta", 0.1125, 0.2886, 0.7702], ["O", 0.6838, 0.714, 0.8033], ["O", 0.5294, 0.545, 0.4621], ["O", 0.8883, 0.9221, 0.8864], ["O", 0.1069, 0.2983, 0.6118], ["O", 0.0454, 0.9645, 0.7], ["O", 0.3553, 0.7801, 0.8971], ["O", 0.1943, 0.9784, 0.7666], ["Ta", 0.6124, 0.4356, 0.6995], ["O", 0.3824, 0.047, 0.8166], ["O", 0.7872, 0.1201, 0.5093], ["O", 0.7228, 0.3667, 0.7345], ["O", 0.8626, 0.215, 0.6952], ["O", 0.6505, 0.3281, 0.5201], ["Ta", 0.2257, 0.8198, 0.5932], ["O", 0.6538, 0.7976, 0.8789], ["Ta", 0.7185, 0.0401, 0.7901], ["O", 0.5727, 0.3091, 0.5957], ["O", 0.4693, 0.7363, 0.5226], ["O", 0.909, 0.7908, 0.6678], ["O", 0.8768, 0.5812, 0.8106], ["O", 0.7249, 0.0542, 0.6526], ["Ge", 0.7832, 0.2706, 0.5054], ["Ge", 0.4873, 0.276, 0.6373], ["O", 0.9288, 0.4478, 0.6032], ["O", 0.6059, 0.935, 0.8114], ["Ta", 0.2163, 0.026, 0.8199], ["Ta", 0.7724, 0.7124, 0.6858], ["O", 0.5039, 0.4248, 0.6591], ["O", 0.5151, 0.6103, 0.9014], ["O", 0.4034, 0.003, 0.5313], ["O", 0.9775, 0.3621, 0.7453], ["O", 0.2696, 0.0356, 0.6897], ["Ge", 0.2261, 0.3302, 0.5835], ["O", 0.1241, 0.67, 0.4397], ["Ge", 0.6052, 0.4086, 0.5601], ["O", 0.5984, 0.1544, 0.7934], ["O", 0.2638, 0.6607, 0.5951], ["O", 0.1271, 0.3806, 0.5452], ["Ge", 0.7957, 0.493, 0.6186], ["Ta", 0.0559, 0.3238, 0.9122], ["O", 0.7919, 0.0872, 0.838], ["O", 0.9879, 0.2888, 0.9613], ["Ge", 0.028, 0.004, 0.575], ["O", 0.3596, 0.9091, 0.6042], ["O", 0.607, 0.2421, 0.6724], ["Ta", 0.3828, 0.6308, 0.8697], ["Ge", 0.8736, 0.9998, 0.4989], ["O", 0.3791, 0.5416, 0.8166], ["O", 0.4216, 0.9964, 0.9329], ["O", 0.4555, 0.1344, 0.6117], ["O", 0.2314, 0.4045, 0.7645], ["Ta", 0.0347, 0.883, 0.8564], ["Ta", 0.1079, 0.6545, 0.9174], ["O", 0.6971, 0.037, 0.7341], ["O", 0.9882, 0.0296, 0.4662], ["O", 0.6721, 0.8377, 0.685], ["Ta", 0.3852, 0.4274, 0.7813], ["O", 0.4584, 0.7347, 0.8326], ["O", 0.8132, 0.899, 0.7816], ["O", 0.634, 0.0269, 0.8947], ["O", 0.3846, 0.3854, 0.4327], ["O", 0.9351, 0.9396, 0.5397], ["O", 0.4802, 0.3615, 0.9571], ["Ge", 0.1679, 0.4144, 0.4973], ["O", 0.4941, 0.4484, 0.7414], ["O", 0.0823, 0.4822, 0.9385], ["Ta", 0.3727, 0.8621, 0.5006], ["O", 0.6132, 0.6187, 0.9866], ["O", 0.2854, 0.5086, 0.5031], ["Ta", 0.7471, 0.9086, 0.9106], ["Ge", 0.4513, 0.1562, 0.792], ["Ge", 0.3821, 0.5705, 0.613], ["Ge", 0.6459, 0.9883, 0.6903], ["O", 0.2637, 0.3597, 0.9649], ["O", 0.7896, 0.3081, 0.456], ["O", 0.8325, 0.1862, 0.7785], ["Ge", 0.5911, 0.7997, 0.8326], ["O", 0.7068, 0.5052, 0.5779], ["O", 0.9042, 0.867, 0.4098], ["O", 0.1119, 0.1816, 0.7295], ["O", 0.2049, 0.2794, 0.899], ["O", 0.4016, 0.1733, 0.7442], ["O", 0.7373, 0.5843, 0.8802], ["O", 0.8938, 0.3381, 0.5306], ["Ge", 0.8485, 0.2866, 0.7409], ["O", 0.8403, 0.2352, 0.607], ["O", 0.6595, 0.5886, 0.6992], ["O", 0.9577, 0.2059, 0.889], ["O", 0.6251, 0.1272, 0.4395], ["O", 0.0399, 0.7112, 0.9643], ["O", 0.2916, 0.2109, 0.5632], ["O", 0.0454, 0.0347, 0.8369], ["Ge", 0.3949, 0.1153, 0.6972], ["Ta", 0.6583, 0.6496, 0.9264], ["O", 0.7746, 0.7635, 0.9366], ["Ta", 0.7626, 0.214, 0.654], ["O", 0.1195, 0.8242, 0.9022], ["O", 0.4987, 0.0101, 0.6865], ["O", 0.0115, 0.2806, 0.8131], ["Ta", 0.2911, 0.915, 0.915], ["O", 0.0561, 0.8431, 0.5922], ["O", 0.1789, 0.8653, 0.8301], ["Ta", 0.8701, 0.5205, 0.8597], ["O", 0.0078, 0.1504, 0.5596], ["O", 0.2178, 0.6221, 0.8762], ["O", 0.4216, 0.2985, 0.8098], ["O", 0.0489, 0.473, 0.4731], ["O", 0.1269, 0.1162, 0.9854], ["Ta", 0.3596, 0.3345, 0.9184], ["O", 0.5883, 0.1546, 0.9651], ["O", 0.2552, 0.8224, 0.537], ["O", 0.7779, 0.8976, 0.477], ["O", 0.2442, 0.612, 0.9535], ["O", 0.4948, 0.4989, 0.5425], ["O", 0.3739, 0.2417, 0.6703], ["O", 0.2438, 0.0227, 0.8788], ["O", 0.7453, 0.3994, 0.656], ["O", 0.5538, 0.7865, 0.9493], ["O", 0.3486, 0.7044, 0.4662], ["O", 0.2002, 0.185, 0.8015], ["O", 0.3722, 0.4574, 0.8871], ["O", 0.9788, 0.0183, 0.6242], ["O", 0.1794, 0.826, 0.6499], ["Ta", 0.4278, 0.5907, 0.5018], ["O", 0.3288, 0.4214, 0.603], ["O", 0.9108, 0.8893, 0.9957], ["O", 0.0014, 0.4215, 0.8737], ["Ge", 0.5296, 0.0969, 0.9218], ["Ta", 0.9705, 0.2988, 0.5786], ["O", 0.4486, 0.2072, 0.899], ["Ta", 0.3496, 0.0607, 0.5789], ["O", 0.1853, 0.0067, 0.5787], ["Ge", 0.1568, 0.0378, 0.7229], ["O", 0.2319, 0.9097, 0.9665], ["O", 0.8042, 0.36, 0.8472], ["O", 0.743, 0.5099, 0.9473], ["O", 0.2575, 0.8924, 0.4597], ["Ta", 0.0302, 0.8864, 0.6521], ["O", 0.2056, 0.2898, 0.4709], ["O", 0.7489, 0.9925, 0.9573], ["Ta", 0.8359, 0.7393, 0.7882], ["O", 0.8446, 0.6953, 0.7355], ["O", 0.4914, 0.9255, 0.4641]]}, "structure_after_r2scan": {"lattice_angstrom": [[11.592, 0.0, 0.0], [0.0, 11.592, 0.0], [0.0, 0.0, 34.504]], "sites_fractional": [["Ge", 0.0011, 0.9794, 0.417], ["Ge", 0.261, 0.2871, 0.4223], ["Ge", 0.0425, 0.5285, 0.4272], ["Ge", 0.2432, 0.7445, 0.4308], ["Ge", 0.5209, 0.0027, 0.4265], ["Ge", 0.7131, 0.2204, 0.4192], ["Ge", 0.4861, 0.4749, 0.4162], ["Ge", 0.7739, 0.809, 0.4274], ["Ge", 0.1321, 0.3934, 0.3781], ["Sn", 0.3652, 0.1163, 0.3861], ["Ge", 0.1371, 0.8642, 0.3765], ["Sn", 0.3776, 0.639, 0.3782], ["Ge", 0.6208, 0.3642, 0.3757], ["Sn", 0.8818, 0.1338, 0.3777], ["Ge", 0.6294, 0.8867, 0.3791], ["Sn", 0.8661, 0.6224, 0.39], ["Ge", 0.0112, 0.2653, 0.3364], ["Ge", 0.2465, 0.9955, 0.3361], ["Ge", 0.9974, 0.7462, 0.3391], ["Ge", 0.2532, 0.5051, 0.3347], ["Ge", 0.4923, 0.2436, 0.337], ["Ge", 0.7521, 0.0012, 0.3355], ["Ge", 0.512, 0.7621, 0.3361], ["Ge", 0.7474, 0.4961, 0.3386], ["Ge", 0.125, 0.125, 0.2954], ["Ge", 0.375, 0.375, 0.2954], ["Ge", 0.125, 0.625, 0.2954], ["Ge", 0.375, 0.875, 0.2954], ["Ge", 0.625, 0.125, 0.2954], ["Ge", 0.875, 0.375, 0.2954], ["Ge", 0.625, 0.625, 0.2954], ["Ge", 0.875, 0.875, 0.2954], ["Ge", 0.0041, 0.9959, 0.2548], ["Ge", 0.2459, 0.2541, 0.2548], ["Ge", 0.0041, 0.4959, 0.2548], ["Ge", 0.2459, 0.7541, 0.2548], ["Ge", 0.5041, 0.9959, 0.2548], ["Ge", 0.7459, 0.2541, 0.2548], ["Ge", 0.5041, 0.4959, 0.2548], ["Ge", 0.7459, 0.7541, 0.2548], ["Ge", 0.125, 0.375, 0.2114], ["Sn", 0.375, 0.125, 0.2114], ["Ge", 0.125, 0.875, 0.2114], ["Sn", 0.375, 0.625, 0.2114], ["Ge", 0.625, 0.375, 0.2114], ["Sn", 0.875, 0.125, 0.2114], ["Ge", 0.625, 0.875, 0.2114], ["Sn", 0.875, 0.625, 0.2114], ["Ge", 0.0041, 0.2541, 0.168], ["Ge", 0.2459, 0.9959, 0.168], ["Ge", 0.0041, 0.7541, 0.168], ["Ge", 0.2459, 0.4959, 0.168], ["Ge", 0.5041, 0.2541, 0.168], ["Ge", 0.7459, 0.9959, 0.168], ["Ge", 0.5041, 0.7541, 0.168], ["Ge", 0.7459, 0.4959, 0.168], ["Ge", 0.125, 0.125, 0.1274], ["Ge", 0.375, 0.375, 0.1274], ["Ge", 0.125, 0.625, 0.1274], ["Ge", 0.375, 0.875, 0.1274], ["Ge", 0.625, 0.125, 0.1274], ["Ge", 0.875, 0.375, 0.1274], ["Ge", 0.625, 0.625, 0.1274], ["Ge", 0.875, 0.875, 0.1274], ["Ge", 0.9997, 0.9975, 0.089], ["Ge", 0.2513, 0.2542, 0.0845], ["Ge", 0.0029, 0.4932, 0.0871], ["Ge", 0.2581, 0.7432, 0.0865], ["Ge", 0.5043, 0.9971, 0.0845], ["Ge", 0.7448, 0.2558, 0.0877], ["Ge", 0.4954, 0.5027, 0.0834], ["Ge", 0.7468, 0.7492, 0.0879], ["Ge", 0.1216, 0.376, 0.0429], ["Sn", 0.3742, 0.1227, 0.0372], ["Ge", 0.1229, 0.8658, 0.0524], ["Sn", 0.3486, 0.6052, 0.0322], ["Ge", 0.6198, 0.3664, 0.0441], ["Sn", 0.8652, 0.1212, 0.0448], ["Ge", 0.6238, 0.8635, 0.0444], ["Sn", 0.869, 0.614, 0.0435], ["Ge", 0.0261, 0.219, 0.0065], ["Ge", 0.2084, 0.9973, 0.0065], ["Ge", 0.9944, 0.7623, 0.0085], ["Ge", 0.1903, 0.474, 0.9809], ["Ge", 0.5165, 0.248, 0.9951], ["Ge", 0.7765, 0.9561, 0.0056], ["Ge", 0.5143, 0.7352, 0.9991], ["Ge", 0.7191, 0.5023, 0.0011], ["O", 0.9587, 0.76, 0.8189], ["O", 0.7755, 0.6073, 0.6372], ["Ta", 0.8782, 0.2054, 0.8407], ["O", 0.9677, 0.6135, 0.8878], ["Ta", 0.1044, 0.2647, 0.7693], ["O", 0.6783, 0.6948, 0.8051], ["O", 0.5299, 0.5279, 0.4629], ["O", 0.8839, 0.8964, 0.8846], ["O", 0.0983, 0.2772, 0.6112], ["O", 0.0356, 0.9374, 0.6993], ["O", 0.3501, 0.761, 0.8993], ["O", 0.1838, 0.9513, 0.7654], ["Ta", 0.5995, 0.4123, 0.6998], ["O", 0.3755, 0.0244, 0.8147], ["O", 0.7844, 0.0945, 0.5052], ["O", 0.7144, 0.3448, 0.7334], ["O", 0.8492, 0.1915, 0.6932], ["O", 0.6421, 0.29, 0.522], ["Ta", 0.2186, 0.7953, 0.5934], ["O", 0.647, 0.7822, 0.8799], ["Ta", 0.7131, 0.0199, 0.7895], ["O", 0.5686, 0.2863, 0.5977], ["O", 0.464, 0.7127, 0.5236], ["O", 0.9006, 0.7617, 0.6672], ["O", 0.8678, 0.5615, 0.811], ["O", 0.7078, 0.0357, 0.6511], ["Ge", 0.7773, 0.245, 0.5053], ["Ge", 0.4753, 0.255, 0.6379], ["O", 0.9196, 0.4239, 0.6035], ["O", 0.5992, 0.9175, 0.812], ["Ta", 0.2103, 0.999, 0.8185], ["Ta", 0.7592, 0.6892, 0.6843], ["O", 0.4899, 0.4033, 0.6594], ["O", 0.5111, 0.5944, 0.9026], ["O", 0.399, 0.9794, 0.5325], ["O", 0.9684, 0.337, 0.7441], ["O", 0.259, 0.012, 0.6892], ["Ge", 0.2169, 0.3069, 0.5824], ["O", 0.1195, 0.6569, 0.4376], ["Ge", 0.5971, 0.3794, 0.5596], ["O", 0.5905, 0.1327, 0.7906], ["O", 0.2593, 0.6359, 0.595], ["O", 0.1201, 0.3592, 0.5443], ["Ge", 0.7848, 0.4701, 0.6173], ["Ta", 0.048, 0.3079, 0.9137], ["O", 0.7842, 0.0701, 0.8379], ["O", 0.9757, 0.2726, 0.9619], ["Ge", 0.0189, 0.9791, 0.575], ["O", 0.3501, 0.8868, 0.6054], ["O", 0.5939, 0.2226, 0.6737], ["Ta", 0.378, 0.6132, 0.8709], ["Ge", 0.8707, 0.9729, 0.4973], ["O", 0.3763, 0.5191, 0.8185], ["O", 0.4145, 0.9781, 0.9353], ["O", 0.4452, 0.1126, 0.6121], ["O", 0.2231, 0.3812, 0.7658], ["Ta", 0.0297, 0.8559, 0.8552], ["Ta", 0.1026, 0.6375, 0.9186], ["O", 0.6946, 0.011, 0.733], ["O", 0.9907, 0.0035, 0.4671], ["O", 0.6619, 0.8166, 0.6832], ["Ta", 0.3767, 0.4061, 0.7824], ["O", 0.4521, 0.7178, 0.8338], ["O", 0.8055, 0.8784, 0.783], ["O", 0.6261, 0.0107, 0.8962], ["O", 0.3793, 0.3788, 0.4333], ["O", 0.9269, 0.9152, 0.5394], ["O", 0.4825, 0.3462, 0.958], ["Ge", 0.1605, 0.3987, 0.4968], ["O", 0.4845, 0.4237, 0.7417], ["O", 0.0793, 0.464, 0.9408], ["Ta", 0.3692, 0.8397, 0.5009], ["O", 0.6089, 0.6092, 0.9895], ["O", 0.2782, 0.4914, 0.504], ["Ta", 0.7438, 0.8934, 0.9101], ["Ge", 0.4432, 0.1348, 0.7904], ["Ge", 0.3783, 0.5446, 0.6106], ["Ge", 0.6362, 0.9672, 0.6896], ["O", 0.2684, 0.3485, 0.9687], ["O", 0.7809, 0.2954, 0.4573], ["O", 0.8258, 0.1642, 0.7773], ["Ge", 0.5853, 0.7825, 0.8334], ["O", 0.6989, 0.4783, 0.5758], ["O", 0.8909, 0.8794, 0.4041], ["O", 0.099, 0.1555, 0.729], ["O", 0.1989, 0.2639, 0.9034], ["O", 0.3884, 0.153, 0.7435], ["O", 0.7342, 0.569, 0.8825], ["O", 0.8877, 0.3142, 0.5299], ["Ge", 0.8394, 0.2627, 0.7391], ["O", 0.8298, 0.2127, 0.6056], ["O", 0.6477, 0.5651, 0.6985], ["O", 0.9513, 0.1883, 0.8888], ["O", 0.6176, 0.1178, 0.4401], ["O", 0.029, 0.7008, 0.964], ["O", 0.2816, 0.1863, 0.5626], ["O", 0.0413, 0.0079, 0.8367], ["Ge", 0.3834, 0.0931, 0.6967], ["Ta", 0.6515, 0.6375, 0.9289], ["O", 0.7685, 0.7516, 0.9383], ["Ta", 0.7485, 0.1952, 0.6522], ["O", 0.1164, 0.8053, 0.9019], ["O", 0.4883, 0.987, 0.6888], ["O", 0.0053, 0.2625, 0.813], ["Ta", 0.2847, 0.8977, 0.9155], ["O", 0.0494, 0.818, 0.5916], ["O", 0.1761, 0.8392, 0.8295], ["Ta", 0.8628, 0.5037, 0.8605], ["O", 0.9985, 0.1258, 0.5602], ["O", 0.2132, 0.6034, 0.8776], ["O", 0.4132, 0.2749, 0.8099], ["O", 0.0423, 0.4618, 0.4735], ["O", 0.1202, 0.1105, 0.9885], ["Ta", 0.3556, 0.3187, 0.921], ["O", 0.582, 0.1322, 0.9683], ["O", 0.252, 0.8007, 0.5373], ["O", 0.7799, 0.868, 0.475], ["O", 0.2345, 0.6003, 0.9557], ["O", 0.487, 0.4692, 0.5417], ["O", 0.3601, 0.219, 0.6698], ["O", 0.2426, 0.0007, 0.8775], ["O", 0.7332, 0.377, 0.6547], ["O", 0.5477, 0.7709, 0.9509], ["O", 0.3464, 0.6833, 0.4666], ["O", 0.189, 0.1581, 0.8], ["O", 0.367, 0.4423, 0.89], ["O", 0.9664, 0.9899, 0.6238], ["O", 0.1696, 0.7969, 0.6497], ["Ta", 0.4239, 0.5682, 0.502], ["O", 0.3217, 0.395, 0.6026], ["O", 0.9112, 0.8866, 0.0002], ["O", 0.9943, 0.4052, 0.8752], ["Ge", 0.523, 0.0784, 0.9243], ["Ta", 0.9613, 0.2755, 0.5783], ["O", 0.4416, 0.189, 0.9022], ["Ta", 0.341, 0.0371, 0.5792], ["O", 0.1763, 0.9829, 0.5796], ["Ge", 0.1455, 0.0128, 0.722], ["O", 0.2168, 0.9048, 0.9658], ["O", 0.7977, 0.3428, 0.8484], ["O", 0.7376, 0.4996, 0.9504], ["O", 0.2533, 0.8704, 0.4608], ["Ta", 0.0202, 0.8581, 0.6515], ["O", 0.199, 0.2763, 0.4694], ["O", 0.7552, 0.9797, 0.9562], ["Ta", 0.8284, 0.7174, 0.7874], ["O", 0.8294, 0.6737, 0.7344], ["O", 0.4872, 0.9103, 0.4647]]}, "definitions": "The barrier for holes is the channel's valence edge less the insulator's, and that for electrons is the insulator's conduction edge less the channel's. By our own rule, the glass's valence edge passes over one filled level for every 20 anions, which in oxides usually puts it 0.2 to 0.7 eV under the highest, and with nitrogen can put it further. Its conduction edge passes over up to as many empty levels that are spread over fewer than ten atoms.", "notes_on_the_results": {"caveats": ["The channel has next to no gap in this calculation, and any that the real one has would lower the barrier for electrons."]}, "run_times": ["r²SCAN and HSE06 on the channel's crystal in our DFT code (8 atoms): 55 s on 16 vCPUs (Intel Xeon).", "melt, quench and vibrations of the glass with PET-MAD, 6 runs (99 atoms): 1,919 to 2,270 s each on 4 vCPUs (AMD EPYC).", "r²SCAN relaxation of the glass in our DFT code, 6 runs (99 atoms): 188 to 647 s each on 16 vCPUs (AMD EPYC, Intel Xeon).", "levels of the glass in our DFT code, once with HSE06 and twice with dielectric-dependent PBE0, 6 runs (99 atoms): 262 to 554 s each on 16 vCPUs (AMD EPYC, Intel Xeon).", "melt and quench of the insulator on the channel with PET-MAD, 10 runs (236 atoms): 943 to 2,029 s each on 16 vCPUs (AMD EPYC).", "r²SCAN relaxation of the stack in our DFT code, 10 runs (236 atoms): 318 to 1,312 s each on 16 vCPUs (AMD EPYC, Intel Xeon)."]}